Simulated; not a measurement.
{"formula": "Na2Au2Zn", "space_group": "Immm", "property": "plasma frequency and Fermi velocity", "method": {"name": "r²SCAN", "program": "The DFT code and BoltzTraP2 26.3.1", "known_error": "In our tests on 28 metals, its plasma frequencies missed the measured ones by 13% in the median and were mostly too high, most of all in the magnets Fe and FeSn, at 1.7 and 2.6 times the measured."}, "notes": ["BoltzTraP2 interpolated the bands from 903 irreducible k-points. The sums over the Fermi surface are at 300 K, without spin–orbit coupling. The plasma frequency is Drude's, unscreened. All electrons are taken to have one mean free path λ, which isn't calculated. Correlations that make electrons heavier are left out."], "structure": {"cell": {"a": 4.328, "b": 5.514, "c": 9}, "sites": [["Na", "4i", 0, 0, 0.3036], ["Au", "4g", 0, 0.2566, 0], ["Zn", "2b", 0, 0.5, 0.5]], "relaxed_in": "r²SCAN", "starting_structure": "a calculated one from the Alexandria database"}, "values": {"plasma_frequency_eV": 6.41, "rms_fermi_velocity_1e5_m_per_s": 11.2, "resistivity_times_mean_free_path_1e-16_ohm_m2": 13.7, "lowest_plasma_frequency_eV": 4.68, "highest_plasma_frequency_eV": 7.45, "resistivity_times_mean_free_path_along_best_axis_1e-16_ohm_m2": 10.6, "resistivity_times_mean_free_path_along_worst_axis_1e-16_ohm_m2": 22.7}, "ground_state": {"method": "r²SCAN", "program": "dft", "energy_above_hull_meV_per_atom": 4, "magnetic_order": "none"}, "notes_on_the_results": {"notes": ["The plasma frequency is 7.45 eV along a, 6.77 along b and 4.68 along c, with a root mean square of 6.41. On their own k-mesh, these sums have 0.27 states per eV and atom at the Fermi level.", "The resistivity times λ is 10.6 × 10⁻¹⁶ Ω m² along a, 12.3 along b and 22.7 along c, with a harmonic mean of 13.7."]}, "run_times": {"this_property": ["r²SCAN single point with band energies, 4 runs (5 atoms, 480 k-points): from 17 s (bands at 130 k-points) to 29 s (bands at 320 k-points) on 4 vCPUs (Intel Xeon), summing to 91 s.", "r²SCAN single point with band energies (5 atoms, 480 k-points, bands at 903 k-points): 7 s on 16 vCPUs (Intel Xeon).", "BoltzTraP2, band interpolation and Boltzmann transport, 3 runs (5 atoms, 4 bands): from 9 s (313 irreducible k-points) to 16 s (903 irreducible k-points) on 4 vCPUs (AMD EPYC), summing to 36 s.", "Together these used 10 vCPU-minutes."]}}